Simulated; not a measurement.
{"material": "amorphous Si₀.₈Sr₀.₂O₁.₃₁N₀.₃₃ on GaN", "family": "amorphous insulators on GaN and silicon carbide", "design": {"channel": "GaN", "host": "Si", "guest": "Sr", "share": 0.2, "nitrogen": 0.2}, "what": "one periodic stack of amorphous Si₀.₈Sr₀.₂O₁.₃₁N₀.₃₃ and GaN(0001), with two interfaces", "formula": "Ga120Sr9H18N136O66Si36", "method": "Quenched from the melt with the learned potential PET-MAD, and partly relaxed in r²SCAN with the channel's inner planes held. The barriers use this stack's line-up, HSE06 edges for the channel, and dielectric-dependent PBE0 edges for the vibrating glass. The channel is two mirrored halves, whose backs are capped with hydrogen and face each other across a gap.", "check_against_measurements": {"summary": "Barriers for holes were compared with 18 photoemission values from three groups, mostly of simple oxides on GaN. A change of insulator within one group's values was 0.63 eV off, against 1.03 eV for predicting no change, but among the metal oxides alone it was hardly better than predicting no change. Barriers for electrons failed the same check (1.6 eV off, no better than no change), and oxynitrides, the interface's own dipole and the other properties are unchecked.", "properties": {"barrier for holes": {"bar": "missed, with an error in a change of 0.63 eV, where 0.5 was allowed and predicting no change gives 1.03", "least_change_taken_as_resolved": "0.65 eV"}}, "failed": {"barrier for electrons": "an error in a change of 1.63 eV, against a bar of 0.50 and 1.60 for predicting no change"}}, "known_limit": "Against 12 measured cases on GaN and SiC, ten of this method's conduction edges were within about 0.8 eV, as often high as low. MgO's was about 3 eV too low, and that of an oxide of Al and Ti 1.5 eV too high. So a change in the barrier for electrons between insulators was no better than predicting none.", "caveats": ["By our own rule, a cell is partly crystallised if its cations' strongest Bragg peak is over half a perfect crystal's. Glassy ones have 0.15 to 0.4 of it, and some lie between.", "The hybrid's gaps of these glasses can miss those of real films by about 2 eV either way. Silica's is 9.9 eV against a measured 8.9 (Afanas'ev and Stesmans, 2000), and MgO's barriers on GaN are 2.3 eV for holes and 0.1 for electrons, against a measured 1.2 and 2.8 (Supardan and colleagues, 2019)."], "against_photoemission": "This very pair wasn't compared. In the check's SiO₂ on GaN, the barrier for holes is within 0.1 eV of the median of 2 series of measurements (whose values span 1.2 eV). Nitrogen moves the valence edge, and this design may miss by another amount.", "quench_ps": 13.8, "partly_crystallised": false, "strongest_bragg_peak_of_the_cations": 0.21, "barriers_ev": {"electrons": 3.184, "holes": 0.64}, "r2scan_gap_at_one_k_point_ev": 0.788, "largest_force_left_ev_angstrom": 0.075, "structure_from_learned_potential": {"lattice_angstrom": [[9.567, 5.524, 0.0], [-9.567, 5.524, 0.0], [0.0, 0.0, 48.029]], "sites_fractional": [["Ga", 0.0012, 0.5134, 0.584], ["Ga", 0.1805, 0.8518, 0.5869], ["Ga", 0.0046, 0.0043, 0.5788], ["Ga", 0.1783, 0.3525, 0.5845], ["Ga", 0.3328, 0.6796, 0.5829], ["Ga", 0.3245, 0.1471, 0.5869], ["Ga", 0.5038, 0.5081, 0.5814], ["Ga", 0.6737, 0.84, 0.5886], ["Ga", 0.5079, 0.0082, 0.581], ["Ga", 0.677, 0.341, 0.5875], ["Ga", 0.8364, 0.6764, 0.5838], ["Ga", 0.8471, 0.1762, 0.5847], ["N", 0.1646, 0.6777, 0.5702], ["N", 0.343, 0.0031, 0.5677], ["N", 0.1719, 0.1766, 0.5729], ["N", 0.3375, 0.5131, 0.5691], ["N", 0.5106, 0.8406, 0.5719], ["N", 0.4979, 0.3288, 0.5748], ["N", 0.6715, 0.6772, 0.5703], ["N", 0.8372, 0.0045, 0.571], ["N", 0.6797, 0.1758, 0.5715], ["N", 0.8307, 0.5068, 0.5707], ["N", 0.0083, 0.84, 0.5707], ["N", 0.0079, 0.3455, 0.5719], ["Ga", 0.166, 0.6684, 0.5301], ["Ga", 0.3334, 0.9994, 0.5288], ["Ga", 0.1693, 0.1695, 0.5302], ["Ga", 0.3336, 0.502, 0.5293], ["Ga", 0.5021, 0.8338, 0.5306], ["Ga", 0.5, 0.3313, 0.5317], ["Ga", 0.668, 0.6693, 0.5302], ["Ga", 0.8317, 0.9996, 0.53], ["Ga", 0.6688, 0.1688, 0.5304], ["Ga", 0.8323, 0.5004, 0.5304], ["Ga", 0.0016, 0.8324, 0.5298], ["Ga", 0.0011, 0.3353, 0.5306], ["N", 0.0, 0.5, 0.5168], ["N", 0.1667, 0.8333, 0.5168], ["N", 0.0, 0.0, 0.5168], ["N", 0.1667, 0.3333, 0.5168], ["N", 0.3333, 0.6667, 0.5168], ["N", 0.3333, 0.1667, 0.5168], ["N", 0.5, 0.5, 0.5168], ["N", 0.6667, 0.8333, 0.5168], ["N", 0.5, 0.0, 0.5168], ["N", 0.6667, 0.3333, 0.5168], ["N", 0.8333, 0.6667, 0.5168], ["N", 0.8333, 0.1667, 0.5168], ["Ga", 0.0, 0.5, 0.476], ["Ga", 0.1667, 0.8333, 0.476], ["Ga", 0.0, 0.0, 0.476], ["Ga", 0.1667, 0.3333, 0.476], ["Ga", 0.3333, 0.6667, 0.476], ["Ga", 0.3333, 0.1667, 0.476], ["Ga", 0.5, 0.5, 0.476], ["Ga", 0.6667, 0.8333, 0.476], ["Ga", 0.5, 0.0, 0.476], ["Ga", 0.6667, 0.3333, 0.476], ["Ga", 0.8333, 0.6667, 0.476], ["Ga", 0.8333, 0.1667, 0.476], ["N", 0.1667, 0.6667, 0.4627], ["N", 0.3333, 1.0, 0.4627], ["N", 0.1667, 0.1667, 0.4627], ["N", 0.3333, 0.5, 0.4627], ["N", 0.5, 0.8333, 0.4627], ["N", 0.5, 0.3333, 0.4627], ["N", 0.6667, 0.6667, 0.4627], ["N", 0.8333, 1.0, 0.4627], ["N", 0.6667, 0.1667, 0.4627], ["N", 0.8333, 0.5, 0.4627], ["N", 0.0, 0.8333, 0.4627], ["N", 1.0, 0.3333, 0.4627], ["Ga", 0.1667, 0.6667, 0.422], ["Ga", 0.3333, 1.0, 0.422], ["Ga", 0.1667, 0.1667, 0.422], ["Ga", 0.3333, 0.5, 0.422], ["Ga", 0.5, 0.8333, 0.422], ["Ga", 0.5, 0.3333, 0.422], ["Ga", 0.6667, 0.6667, 0.422], ["Ga", 0.8333, 1.0, 0.422], ["Ga", 0.6667, 0.1667, 0.422], ["Ga", 0.8333, 0.5, 0.422], ["Ga", 0.0, 0.8333, 0.422], ["Ga", 1.0, 0.3333, 0.422], ["N", 0.0, 0.5, 0.4086], ["N", 0.1667, 0.8333, 0.4086], ["N", 0.0, 0.0, 0.4086], ["N", 0.1667, 0.3333, 0.4086], ["N", 0.3333, 0.6667, 0.4086], ["N", 0.3333, 0.1667, 0.4086], ["N", 0.5, 0.5, 0.4086], ["N", 0.6667, 0.8333, 0.4086], ["N", 0.5, 0.0, 0.4086], ["N", 0.6667, 0.3333, 0.4086], ["N", 0.8333, 0.6667, 0.4086], ["N", 0.8333, 0.1667, 0.4086], ["Ga", 0.0, 0.5, 0.3679], ["Ga", 0.1667, 0.8333, 0.3679], ["Ga", 0.0, 0.0, 0.3679], ["Ga", 0.1667, 0.3333, 0.3679], ["Ga", 0.3333, 0.6667, 0.3679], ["Ga", 0.3333, 0.1667, 0.3679], ["Ga", 0.5, 0.5, 0.3679], ["Ga", 0.6667, 0.8333, 0.3679], ["Ga", 0.5, 0.0, 0.3679], ["Ga", 0.6667, 0.3333, 0.3679], ["Ga", 0.8333, 0.6667, 0.3679], ["Ga", 0.8333, 0.1667, 0.3679], ["N", 0.1667, 0.6667, 0.3545], ["N", 0.3333, 1.0, 0.3545], ["N", 0.1667, 0.1667, 0.3545], ["N", 0.3333, 0.5, 0.3545], ["N", 0.5, 0.8333, 0.3545], ["N", 0.5, 0.3333, 0.3545], ["N", 0.6667, 0.6667, 0.3545], ["N", 0.8333, 1.0, 0.3545], ["N", 0.6667, 0.1667, 0.3545], ["N", 0.8333, 0.5, 0.3545], ["N", 0.0, 0.8333, 0.3545], ["N", 1.0, 0.3333, 0.3545], ["H", 0.3333, 1.0, 0.3333], ["H", 0.1667, 0.1667, 0.3333], ["H", 0.3333, 0.5, 0.3333], ["H", 0.5, 0.8333, 0.3333], ["H", 0.6667, 0.6667, 0.3333], ["H", 0.6667, 0.1667, 0.3333], ["H", 0.8333, 0.5, 0.3333], ["H", 0.0, 0.8333, 0.3333], ["H", 1.0, 0.3333, 0.3333], ["Ga", 0.02, 0.5095, 0.9992], ["Ga", 0.1595, 0.8358, 0.999], ["Ga", 0.9841, 0.9896, 0.9999], ["Ga", 0.1571, 0.3218, 0.0], ["Ga", 0.3105, 0.6584, 0.9999], ["Ga", 0.336, 0.1768, 0.9982], ["Ga", 0.499, 0.5026, 0.0023], ["Ga", 0.6578, 0.8286, 0.0027], ["Ga", 0.4979, 0.9949, 0.9984], ["Ga", 0.6657, 0.3261, 0.0], ["Ga", 0.8307, 0.6616, 0.9997], ["Ga", 0.8306, 0.163, 0.0022], ["N", 0.1625, 0.6786, 0.0168], ["N", 0.3324, 0.005, 0.0104], ["N", 0.1599, 0.1564, 0.0123], ["N", 0.3243, 0.4936, 0.0121], ["N", 0.4852, 0.8236, 0.0129], ["N", 0.5043, 0.3366, 0.0138], ["N", 0.6674, 0.6659, 0.0149], ["N", 0.8268, 0.9956, 0.0152], ["N", 0.663, 0.161, 0.0136], ["N", 0.8377, 0.4948, 0.0107], ["N", 0.9931, 0.8313, 0.0134], ["N", 0.999, 0.334, 0.0135], ["Ga", 0.1663, 0.6684, 0.0555], ["Ga", 0.333, 0.0004, 0.0527], ["Ga", 0.166, 0.1649, 0.0536], ["Ga", 0.3319, 0.4995, 0.0537], ["Ga", 0.4971, 0.8321, 0.0538], ["Ga", 0.5007, 0.3334, 0.0543], ["Ga", 0.6677, 0.6669, 0.0548], ["Ga", 0.8333, 0.9994, 0.0551], ["Ga", 0.6659, 0.1656, 0.0542], ["Ga", 0.8346, 0.4994, 0.0531], ["Ga", 0.9996, 0.8331, 0.054], ["Ga", 0.0003, 0.3343, 0.0542], ["N", 0.0, 0.5, 0.0674], ["N", 0.1667, 0.8333, 0.0674], ["N", 0.0, 0.0, 0.0674], ["N", 0.1667, 0.3333, 0.0674], ["N", 0.3333, 0.6667, 0.0674], ["N", 0.3333, 0.1667, 0.0674], ["N", 0.5, 0.5, 0.0674], ["N", 0.6667, 0.8333, 0.0674], ["N", 0.5, 0.0, 0.0674], ["N", 0.6667, 0.3333, 0.0674], ["N", 0.8333, 0.6667, 0.0674], ["N", 0.8333, 0.1667, 0.0674], ["Ga", 0.0, 0.5, 0.1081], ["Ga", 0.1667, 0.8333, 0.1081], ["Ga", 0.0, 0.0, 0.1081], ["Ga", 0.1667, 0.3333, 0.1081], ["Ga", 0.3333, 0.6667, 0.1081], ["Ga", 0.3333, 0.1667, 0.1081], ["Ga", 0.5, 0.5, 0.1081], ["Ga", 0.6667, 0.8333, 0.1081], ["Ga", 0.5, 0.0, 0.1081], ["Ga", 0.6667, 0.3333, 0.1081], ["Ga", 0.8333, 0.6667, 0.1081], ["Ga", 0.8333, 0.1667, 0.1081], ["N", 0.1667, 0.6667, 0.1215], ["N", 0.3333, 1.0, 0.1215], ["N", 0.1667, 0.1667, 0.1215], ["N", 0.3333, 0.5, 0.1215], ["N", 0.5, 0.8333, 0.1215], ["N", 0.5, 0.3333, 0.1215], ["N", 0.6667, 0.6667, 0.1215], ["N", 0.8333, 1.0, 0.1215], ["N", 0.6667, 0.1667, 0.1215], ["N", 0.8333, 0.5, 0.1215], ["N", 0.0, 0.8333, 0.1215], ["N", 1.0, 0.3333, 0.1215], ["Ga", 0.1667, 0.6667, 0.1622], ["Ga", 0.3333, 1.0, 0.1622], ["Ga", 0.1667, 0.1667, 0.1622], ["Ga", 0.3333, 0.5, 0.1622], ["Ga", 0.5, 0.8333, 0.1622], ["Ga", 0.5, 0.3333, 0.1622], ["Ga", 0.6667, 0.6667, 0.1622], ["Ga", 0.8333, 1.0, 0.1622], ["Ga", 0.6667, 0.1667, 0.1622], ["Ga", 0.8333, 0.5, 0.1622], ["Ga", 0.0, 0.8333, 0.1622], ["Ga", 1.0, 0.3333, 0.1622], ["N", 0.0, 0.5, 0.1756], ["N", 0.1667, 0.8333, 0.1756], ["N", 0.0, 0.0, 0.1756], ["N", 0.1667, 0.3333, 0.1756], ["N", 0.3333, 0.6667, 0.1756], ["N", 0.3333, 0.1667, 0.1756], ["N", 0.5, 0.5, 0.1756], ["N", 0.6667, 0.8333, 0.1756], ["N", 0.5, 0.0, 0.1756], ["N", 0.6667, 0.3333, 0.1756], ["N", 0.8333, 0.6667, 0.1756], ["N", 0.8333, 0.1667, 0.1756], ["Ga", 0.0, 0.5, 0.2163], ["Ga", 0.1667, 0.8333, 0.2163], ["Ga", 0.0, 0.0, 0.2163], ["Ga", 0.1667, 0.3333, 0.2163], ["Ga", 0.3333, 0.6667, 0.2163], ["Ga", 0.3333, 0.1667, 0.2163], ["Ga", 0.5, 0.5, 0.2163], ["Ga", 0.6667, 0.8333, 0.2163], ["Ga", 0.5, 0.0, 0.2163], ["Ga", 0.6667, 0.3333, 0.2163], ["Ga", 0.8333, 0.6667, 0.2163], ["Ga", 0.8333, 0.1667, 0.2163], ["N", 0.1667, 0.6667, 0.2296], ["N", 0.3333, 1.0, 0.2296], ["N", 0.1667, 0.1667, 0.2296], ["N", 0.3333, 0.5, 0.2296], ["N", 0.5, 0.8333, 0.2296], ["N", 0.5, 0.3333, 0.2296], ["N", 0.6667, 0.6667, 0.2296], ["N", 0.8333, 1.0, 0.2296], ["N", 0.6667, 0.1667, 0.2296], ["N", 0.8333, 0.5, 0.2296], ["N", 0.0, 0.8333, 0.2296], ["N", 1.0, 0.3333, 0.2296], ["H", 0.3333, 1.0, 0.2509], ["H", 0.1667, 0.1667, 0.2509], ["H", 0.3333, 0.5, 0.2509], ["H", 0.5, 0.8333, 0.2509], ["H", 0.6667, 0.6667, 0.2509], ["H", 0.6667, 0.1667, 0.2509], ["H", 0.8333, 0.5, 0.2509], ["H", 0.0, 0.8333, 0.2509], ["H", 1.0, 0.3333, 0.2509], ["Si", 0.6445, 0.7082, 0.7223], ["O", 0.0051, 0.5766, 0.7125], ["Si", 0.6342, 0.1507, 0.7992], ["N", 0.4559, 0.1482, 0.9212], ["O", 0.2425, 0.1385, 0.7494], ["O", 0.5342, 0.9935, 0.7068], ["Si", 0.3503, 0.0079, 0.64], ["Si", 0.6106, 0.6779, 0.7875], ["O", 0.2069, 0.9258, 0.7798], ["N", 0.9387, 0.9619, 0.955], ["O", 0.6857, 0.7161, 0.9239], ["N", 0.455, 0.1681, 0.657], ["O", 0.3211, 0.7468, 0.7125], ["O", 0.6496, 0.8439, 0.9655], ["O", 0.5265, 0.414, 0.8339], ["Si", 0.7511, 0.8685, 0.9407], ["O", 0.6605, 0.2346, 0.7691], ["O", 0.7983, 0.5183, 0.8394], ["Si", 0.063, 0.5204, 0.6891], ["O", 0.1069, 0.1477, 0.8583], ["O", 0.3458, 0.1481, 0.8453], ["Si", 0.2929, 0.7196, 0.6495], ["O", 0.9384, 0.3929, 0.668], ["O", 0.3759, 0.6315, 0.6553], ["O", 0.1022, 0.9206, 0.8457], ["O", 0.0419, 0.6083, 0.7867], ["N", 0.0377, 0.0215, 0.7118], ["Si", 0.4279, 0.2872, 0.6745], ["Sr", 0.0268, 0.7261, 0.7471], ["Si", 0.8074, 0.1132, 0.9026], ["O", 0.7055, 0.156, 0.9185], ["Si", 0.3673, 0.9007, 0.6991], ["O", 0.7065, 0.641, 0.8063], ["N", 0.8229, 0.6682, 0.9599], ["Sr", 0.298, 0.4793, 0.9364], ["Si", 0.7025, 0.5535, 0.6808], ["O", 0.827, 0.5453, 0.6654], ["O", 0.6765, 0.0977, 0.656], ["Si", 0.1738, 0.0847, 0.8378], ["O", 0.3663, 0.3761, 0.6579], ["O", 0.1956, 0.7378, 0.8712], ["O", 0.2669, 0.9589, 0.7133], ["Si", 0.7989, 0.3676, 0.8408], ["Sr", 0.0909, 0.28, 0.6613], ["O", 0.3749, 0.268, 0.9627], ["N", 0.7173, 0.3318, 0.6272], ["O", 0.576, 0.3976, 0.6878], ["O", 0.6194, 0.8201, 0.7995], ["N", 0.7165, 0.8816, 0.6292], ["O", 0.4174, 0.1985, 0.7938], ["O", 0.7348, 0.6372, 0.7106], ["O", 0.5037, 0.5614, 0.6171], ["N", 0.9594, 0.3503, 0.7636], ["Si", 0.48, 0.2534, 0.8255], ["O", 0.703, 0.6595, 0.8622], ["O", 0.8526, 0.1487, 0.9651], ["O", 0.9813, 0.5372, 0.6208], ["O", 0.8319, 0.3627, 0.8733], ["Si", 0.7809, 0.0446, 0.6439], ["N", 0.2288, 0.996, 0.6173], ["O", 0.4993, 0.9903, 0.8013], ["Si", 0.1906, 0.6449, 0.8967], ["O", 0.3053, 0.2067, 0.6976], ["Si", 0.9735, 0.8161, 0.9449], ["Si", 0.8888, 0.9521, 0.6933], ["Sr", 0.8275, 0.5569, 0.8932], ["O", 0.8238, 0.1043, 0.8705], ["O", 0.1281, 0.2671, 0.9617], ["Si", 0.2064, 0.0701, 0.717], ["O", 0.6242, 0.274, 0.9609], ["Sr", 0.1034, 0.2788, 0.7401], ["N", 0.1768, 0.463, 0.6997], ["O", 0.648, 0.6351, 0.6609], ["N", 0.115, 0.808, 0.9594], ["N", 0.9259, 0.3759, 0.8215], ["O", 0.1777, 0.4745, 0.7996], ["N", 0.1706, 0.5771, 0.9682], ["O", 0.2812, 0.5433, 0.7492], ["O", 0.4982, 0.0527, 0.6191], ["O", 0.479, 0.6263, 0.7136], ["O", 0.2237, 0.4144, 0.6218], ["Si", 0.3767, 0.5037, 0.6381], ["O", 0.664, 0.6985, 0.7557], ["Si", 0.4968, 0.2847, 0.9418], ["Sr", 0.0445, 0.3249, 0.8595], ["O", 0.2912, 0.7507, 0.9232], ["Si", 0.6781, 0.5607, 0.8362], ["Si", 0.3158, 0.5954, 0.7162], ["O", 0.984, 0.8265, 0.9114], ["Si", 0.52, 0.8727, 0.7853], ["N", 0.6299, 0.241, 0.8276], ["Si", 0.5753, 0.1223, 0.9384], ["Si", 0.6502, 0.9762, 0.7249], ["Si", 0.0129, 0.4513, 0.7924], ["Si", 0.2589, 0.0878, 0.7812], ["O", 0.3055, 0.748, 0.6166], ["O", 0.2134, 0.5149, 0.8926], ["O", 0.1438, 0.6347, 0.6642], ["O", 0.7572, 0.1123, 0.7911], ["Si", 0.1542, 0.6872, 0.9452], ["O", 0.8816, 0.8461, 0.6689], ["O", 0.7524, 0.9534, 0.9137], ["Sr", 0.1843, 0.7801, 0.8199], ["N", 0.3478, 0.8863, 0.6633], ["O", 0.8768, 0.0684, 0.6725], ["O", 0.4468, 0.5561, 0.7893], ["Sr", 0.2431, 0.9643, 0.8925], ["Si", 0.6042, 0.1791, 0.6417], ["Si", 0.3142, 0.5759, 0.7821], ["O", 0.5594, 0.8965, 0.7527], ["O", 0.8391, 0.7215, 0.6202], ["Si", 0.7685, 0.7702, 0.6433], ["O", 0.0482, 0.598, 0.9183], ["N", 0.7267, 0.8818, 0.712], ["Si", 0.8001, 0.2182, 0.7628], ["O", 0.1639, 0.1162, 0.8044], ["O", 0.5203, 0.9986, 0.9606], ["O", 0.5956, 0.4454, 0.9281], ["O", 0.8896, 0.1653, 0.6224], ["O", 0.7807, 0.1279, 0.734], ["Si", 0.6576, 0.5938, 0.946], ["Sr", 0.874, 0.9083, 0.8678], ["Si", 0.9799, 0.1488, 0.9491], ["O", 0.3604, 0.7386, 0.7885], ["O", 0.5225, 0.5555, 0.9652], ["O", 0.9691, 0.1911, 0.9169], ["Si", 0.8681, 0.4534, 0.6445]]}, "structure_after_r2scan": {"lattice_angstrom": [[9.567, 5.524, 0.0], [-9.567, 5.524, 0.0], [0.0, 0.0, 48.029]], "sites_fractional": [["Ga", 0.9996, 0.5082, 0.5843], ["Ga", 0.1771, 0.8473, 0.5866], ["Ga", 0.0013, 0.9997, 0.5794], ["Ga", 0.1758, 0.3466, 0.5847], ["Ga", 0.3309, 0.6736, 0.5831], ["Ga", 0.3226, 0.1424, 0.587], ["Ga", 0.5014, 0.5031, 0.5814], ["Ga", 0.6711, 0.8333, 0.5887], ["Ga", 0.5052, 0.0027, 0.5808], ["Ga", 0.6752, 0.3348, 0.5876], ["Ga", 0.8339, 0.6702, 0.5838], ["Ga", 0.8443, 0.17, 0.5852], ["N", 0.1629, 0.6734, 0.5703], ["N", 0.341, 0.9991, 0.5676], ["N", 0.1699, 0.1714, 0.5728], ["N", 0.3348, 0.508, 0.5691], ["N", 0.5079, 0.8353, 0.5719], ["N", 0.4969, 0.3248, 0.5748], ["N", 0.6694, 0.6721, 0.5702], ["N", 0.8343, 0.9992, 0.5709], ["N", 0.6771, 0.1704, 0.5714], ["N", 0.829, 0.5014, 0.5708], ["N", 0.0053, 0.8356, 0.5707], ["N", 0.0054, 0.34, 0.5721], ["Ga", 0.1657, 0.668, 0.5303], ["Ga", 0.3334, 0.9993, 0.5288], ["Ga", 0.1688, 0.1689, 0.5304], ["Ga", 0.3332, 0.5015, 0.5294], ["Ga", 0.5018, 0.8331, 0.5307], ["Ga", 0.4998, 0.3306, 0.5319], ["Ga", 0.6677, 0.6689, 0.5303], ["Ga", 0.8314, 0.9992, 0.5301], ["Ga", 0.6687, 0.1682, 0.5306], ["Ga", 0.8321, 0.4998, 0.5305], ["Ga", 0.0012, 0.8321, 0.53], ["Ga", 0.0007, 0.3347, 0.5309], ["N", 0.0, 0.5, 0.5168], ["N", 0.1667, 0.8333, 0.5168], ["N", 0.0, 0.0, 0.5168], ["N", 0.1667, 0.3333, 0.5168], ["N", 0.3333, 0.6667, 0.5168], ["N", 0.3333, 0.1667, 0.5168], ["N", 0.5, 0.5, 0.5168], ["N", 0.6667, 0.8333, 0.5168], ["N", 0.5, 0.0, 0.5168], ["N", 0.6667, 0.3333, 0.5168], ["N", 0.8333, 0.6667, 0.5168], ["N", 0.8333, 0.1667, 0.5168], ["Ga", 0.0, 0.5, 0.476], ["Ga", 0.1667, 0.8333, 0.476], ["Ga", 0.0, 0.0, 0.476], ["Ga", 0.1667, 0.3333, 0.476], ["Ga", 0.3333, 0.6667, 0.476], ["Ga", 0.3333, 0.1667, 0.476], ["Ga", 0.5, 0.5, 0.476], ["Ga", 0.6667, 0.8333, 0.476], ["Ga", 0.5, 0.0, 0.476], ["Ga", 0.6667, 0.3333, 0.476], ["Ga", 0.8333, 0.6667, 0.476], ["Ga", 0.8333, 0.1667, 0.476], ["N", 0.1667, 0.6667, 0.4627], ["N", 0.3333, 1.0, 0.4627], ["N", 0.1667, 0.1667, 0.4627], ["N", 0.3333, 0.5, 0.4627], ["N", 0.5, 0.8333, 0.4627], ["N", 0.5, 0.3333, 0.4627], ["N", 0.6667, 0.6667, 0.4627], ["N", 0.8333, 1.0, 0.4627], ["N", 0.6667, 0.1667, 0.4627], ["N", 0.8333, 0.5, 0.4627], ["N", 0.0, 0.8333, 0.4627], ["N", 1.0, 0.3333, 0.4627], ["Ga", 0.1667, 0.6667, 0.422], ["Ga", 0.3333, 1.0, 0.422], ["Ga", 0.1667, 0.1667, 0.422], ["Ga", 0.3333, 0.5, 0.422], ["Ga", 0.5, 0.8333, 0.422], ["Ga", 0.5, 0.3333, 0.422], ["Ga", 0.6667, 0.6667, 0.422], ["Ga", 0.8333, 1.0, 0.422], ["Ga", 0.6667, 0.1667, 0.422], ["Ga", 0.8333, 0.5, 0.422], ["Ga", 0.0, 0.8333, 0.422], ["Ga", 1.0, 0.3333, 0.422], ["N", 0.0, 0.5, 0.4086], ["N", 0.1667, 0.8333, 0.4086], ["N", 0.0, 0.0, 0.4086], ["N", 0.1667, 0.3333, 0.4086], ["N", 0.3333, 0.6667, 0.4086], ["N", 0.3333, 0.1667, 0.4086], ["N", 0.5, 0.5, 0.4086], ["N", 0.6667, 0.8333, 0.4086], ["N", 0.5, 0.0, 0.4086], ["N", 0.6667, 0.3333, 0.4086], ["N", 0.8333, 0.6667, 0.4086], ["N", 0.8333, 0.1667, 0.4086], ["Ga", 0.0, 0.5, 0.3679], ["Ga", 0.1667, 0.8333, 0.3679], ["Ga", 0.0, 0.0, 0.3679], ["Ga", 0.1667, 0.3333, 0.3679], ["Ga", 0.3333, 0.6667, 0.3679], ["Ga", 0.3333, 0.1667, 0.3679], ["Ga", 0.5, 0.5, 0.3679], ["Ga", 0.6667, 0.8333, 0.3679], ["Ga", 0.5, 0.0, 0.3679], ["Ga", 0.6667, 0.3333, 0.3679], ["Ga", 0.8333, 0.6667, 0.3679], ["Ga", 0.8333, 0.1667, 0.3679], ["N", 0.1667, 0.6667, 0.3545], ["N", 0.3333, 1.0, 0.3545], ["N", 0.1667, 0.1667, 0.3545], ["N", 0.3333, 0.5, 0.3545], ["N", 0.5, 0.8333, 0.3545], ["N", 0.5, 0.3333, 0.3545], ["N", 0.6667, 0.6667, 0.3545], ["N", 0.8333, 1.0, 0.3545], ["N", 0.6667, 0.1667, 0.3545], ["N", 0.8333, 0.5, 0.3545], ["N", 0.0, 0.8333, 0.3545], ["N", 1.0, 0.3333, 0.3545], ["H", 0.3333, 1.0, 0.3333], ["H", 0.1667, 0.1667, 0.3333], ["H", 0.3333, 0.5, 0.3333], ["H", 0.5, 0.8333, 0.3333], ["H", 0.6667, 0.6667, 0.3333], ["H", 0.6667, 0.1667, 0.3333], ["H", 0.8333, 0.5, 0.3333], ["H", 0.0, 0.8333, 0.3333], ["H", 1.0, 0.3333, 0.3333], ["Ga", 0.0222, 0.5093, 0.9988], ["Ga", 0.1603, 0.835, 0.999], ["Ga", 0.9849, 0.9892, 0.9994], ["Ga", 0.1583, 0.3215, 0.9999], ["Ga", 0.3126, 0.6586, 0.9996], ["Ga", 0.3366, 0.1765, 0.998], ["Ga", 0.5003, 0.503, 0.0021], ["Ga", 0.6594, 0.8291, 0.0023], ["Ga", 0.4986, 0.9948, 0.9983], ["Ga", 0.6661, 0.3253, 0.9997], ["Ga", 0.8312, 0.6612, 0.9994], ["Ga", 0.8317, 0.1631, 0.0019], ["N", 0.164, 0.6782, 0.0167], ["N", 0.3333, 0.0049, 0.0104], ["N", 0.1609, 0.1563, 0.0123], ["N", 0.3255, 0.4934, 0.0122], ["N", 0.4872, 0.8241, 0.0128], ["N", 0.505, 0.3366, 0.0135], ["N", 0.6685, 0.6663, 0.0148], ["N", 0.8282, 0.9958, 0.015], ["N", 0.664, 0.1608, 0.0135], ["N", 0.8385, 0.4943, 0.0105], ["N", 0.9936, 0.8309, 0.0133], ["N", 0.0005, 0.3339, 0.0134], ["Ga", 0.1663, 0.6684, 0.0554], ["Ga", 0.3331, 0.0005, 0.0526], ["Ga", 0.166, 0.1647, 0.0535], ["Ga", 0.3319, 0.4994, 0.0537], ["Ga", 0.4972, 0.8321, 0.0536], ["Ga", 0.5008, 0.3335, 0.0541], ["Ga", 0.6678, 0.6671, 0.0546], ["Ga", 0.8334, 0.9994, 0.0548], ["Ga", 0.666, 0.1657, 0.0541], ["Ga", 0.8348, 0.4993, 0.0528], ["Ga", 0.9995, 0.8331, 0.0538], ["Ga", 0.0004, 0.3343, 0.054], ["N", 0.0, 0.5, 0.0674], ["N", 0.1667, 0.8333, 0.0674], ["N", 0.0, 0.0, 0.0674], ["N", 0.1667, 0.3333, 0.0674], ["N", 0.3333, 0.6667, 0.0674], ["N", 0.3333, 0.1667, 0.0674], ["N", 0.5, 0.5, 0.0674], ["N", 0.6667, 0.8333, 0.0674], ["N", 0.5, 0.0, 0.0674], ["N", 0.6667, 0.3333, 0.0674], ["N", 0.8333, 0.6667, 0.0674], ["N", 0.8333, 0.1667, 0.0674], ["Ga", 0.0, 0.5, 0.1081], ["Ga", 0.1667, 0.8333, 0.1081], ["Ga", 0.0, 0.0, 0.1081], ["Ga", 0.1667, 0.3333, 0.1081], ["Ga", 0.3333, 0.6667, 0.1081], ["Ga", 0.3333, 0.1667, 0.1081], ["Ga", 0.5, 0.5, 0.1081], ["Ga", 0.6667, 0.8333, 0.1081], ["Ga", 0.5, 0.0, 0.1081], ["Ga", 0.6667, 0.3333, 0.1081], ["Ga", 0.8333, 0.6667, 0.1081], ["Ga", 0.8333, 0.1667, 0.1081], ["N", 0.1667, 0.6667, 0.1215], ["N", 0.3333, 1.0, 0.1215], ["N", 0.1667, 0.1667, 0.1215], ["N", 0.3333, 0.5, 0.1215], ["N", 0.5, 0.8333, 0.1215], ["N", 0.5, 0.3333, 0.1215], ["N", 0.6667, 0.6667, 0.1215], ["N", 0.8333, 1.0, 0.1215], ["N", 0.6667, 0.1667, 0.1215], ["N", 0.8333, 0.5, 0.1215], ["N", 0.0, 0.8333, 0.1215], ["N", 1.0, 0.3333, 0.1215], ["Ga", 0.1667, 0.6667, 0.1622], ["Ga", 0.3333, 1.0, 0.1622], ["Ga", 0.1667, 0.1667, 0.1622], ["Ga", 0.3333, 0.5, 0.1622], ["Ga", 0.5, 0.8333, 0.1622], ["Ga", 0.5, 0.3333, 0.1622], ["Ga", 0.6667, 0.6667, 0.1622], ["Ga", 0.8333, 1.0, 0.1622], ["Ga", 0.6667, 0.1667, 0.1622], ["Ga", 0.8333, 0.5, 0.1622], ["Ga", 0.0, 0.8333, 0.1622], ["Ga", 1.0, 0.3333, 0.1622], ["N", 0.0, 0.5, 0.1756], ["N", 0.1667, 0.8333, 0.1756], ["N", 0.0, 0.0, 0.1756], ["N", 0.1667, 0.3333, 0.1756], ["N", 0.3333, 0.6667, 0.1756], ["N", 0.3333, 0.1667, 0.1756], ["N", 0.5, 0.5, 0.1756], ["N", 0.6667, 0.8333, 0.1756], ["N", 0.5, 0.0, 0.1756], ["N", 0.6667, 0.3333, 0.1756], ["N", 0.8333, 0.6667, 0.1756], ["N", 0.8333, 0.1667, 0.1756], ["Ga", 0.0, 0.5, 0.2163], ["Ga", 0.1667, 0.8333, 0.2163], ["Ga", 0.0, 0.0, 0.2163], ["Ga", 0.1667, 0.3333, 0.2163], ["Ga", 0.3333, 0.6667, 0.2163], ["Ga", 0.3333, 0.1667, 0.2163], ["Ga", 0.5, 0.5, 0.2163], ["Ga", 0.6667, 0.8333, 0.2163], ["Ga", 0.5, 0.0, 0.2163], ["Ga", 0.6667, 0.3333, 0.2163], ["Ga", 0.8333, 0.6667, 0.2163], ["Ga", 0.8333, 0.1667, 0.2163], ["N", 0.1667, 0.6667, 0.2296], ["N", 0.3333, 1.0, 0.2296], ["N", 0.1667, 0.1667, 0.2296], ["N", 0.3333, 0.5, 0.2296], ["N", 0.5, 0.8333, 0.2296], ["N", 0.5, 0.3333, 0.2296], ["N", 0.6667, 0.6667, 0.2296], ["N", 0.8333, 1.0, 0.2296], ["N", 0.6667, 0.1667, 0.2296], ["N", 0.8333, 0.5, 0.2296], ["N", 0.0, 0.8333, 0.2296], ["N", 1.0, 0.3333, 0.2296], ["H", 0.3333, 1.0, 0.2509], ["H", 0.1667, 0.1667, 0.2509], ["H", 0.3333, 0.5, 0.2509], ["H", 0.5, 0.8333, 0.2509], ["H", 0.6667, 0.6667, 0.2509], ["H", 0.6667, 0.1667, 0.2509], ["H", 0.8333, 0.5, 0.2509], ["H", 0.0, 0.8333, 0.2509], ["H", 1.0, 0.3333, 0.2509], ["Si", 0.6358, 0.6907, 0.7225], ["O", 0.9938, 0.5519, 0.7122], ["Si", 0.6338, 0.1353, 0.8004], ["N", 0.4573, 0.1451, 0.9208], ["O", 0.2434, 0.1249, 0.7487], ["O", 0.5269, 0.9767, 0.7072], ["Si", 0.3462, 0.9935, 0.6401], ["Si", 0.6031, 0.6608, 0.7876], ["O", 0.2133, 0.9153, 0.7794], ["N", 0.94, 0.9608, 0.9548], ["O", 0.6859, 0.7132, 0.9234], ["N", 0.4518, 0.1541, 0.6568], ["O", 0.3113, 0.729, 0.7125], ["O", 0.6517, 0.8418, 0.9651], ["O", 0.5233, 0.4012, 0.8344], ["Si", 0.7535, 0.8656, 0.9403], ["O", 0.6592, 0.2182, 0.7702], ["O", 0.7949, 0.5071, 0.8394], ["Si", 0.0563, 0.4992, 0.6891], ["O", 0.1058, 0.1413, 0.8567], ["O", 0.3415, 0.1351, 0.8447], ["Si", 0.2866, 0.7029, 0.6501], ["O", 0.935, 0.375, 0.6671], ["O", 0.3703, 0.6157, 0.6561], ["O", 0.0956, 0.9106, 0.8448], ["O", 0.0425, 0.5919, 0.7855], ["N", 0.0308, 0.0056, 0.7119], ["Si", 0.4226, 0.2711, 0.6745], ["Sr", 0.0384, 0.7124, 0.7457], ["Si", 0.8096, 0.1113, 0.9023], ["O", 0.7059, 0.1505, 0.9186], ["Si", 0.3609, 0.8841, 0.6992], ["O", 0.7009, 0.6255, 0.8061], ["N", 0.8234, 0.6666, 0.9595], ["Sr", 0.298, 0.4723, 0.9352], ["Si", 0.6955, 0.5363, 0.6812], ["O", 0.8189, 0.526, 0.6657], ["O", 0.6722, 0.0833, 0.6559], ["Si", 0.1707, 0.0745, 0.8367], ["O", 0.3655, 0.3606, 0.6568], ["O", 0.1738, 0.7217, 0.8711], ["O", 0.2592, 0.9414, 0.7129], ["Si", 0.7967, 0.3569, 0.8411], ["Sr", 0.0902, 0.2592, 0.6622], ["O", 0.3745, 0.2633, 0.9622], ["N", 0.7146, 0.3166, 0.6267], ["O", 0.5683, 0.381, 0.6885], ["O", 0.6121, 0.8028, 0.7999], ["N", 0.7131, 0.8681, 0.6292], ["O", 0.4182, 0.19, 0.7935], ["O", 0.7269, 0.6215, 0.7106], ["O", 0.4974, 0.5556, 0.6168], ["N", 0.9569, 0.331, 0.7636], ["Si", 0.4787, 0.2415, 0.8254], ["O", 0.7011, 0.6505, 0.862], ["O", 0.8534, 0.1487, 0.9649], ["O", 0.9756, 0.5271, 0.6209], ["O", 0.8329, 0.3573, 0.8737], ["Si", 0.7772, 0.0304, 0.6442], ["N", 0.227, 0.9885, 0.6172], ["O", 0.4971, 0.9756, 0.8022], ["Si", 0.182, 0.6369, 0.8968], ["O", 0.294, 0.188, 0.6962], ["Si", 0.9755, 0.8139, 0.9447], ["Si", 0.8802, 0.9348, 0.6939], ["Sr", 0.8335, 0.5562, 0.8921], ["O", 0.8247, 0.1006, 0.8702], ["O", 0.128, 0.2662, 0.9617], ["Si", 0.1995, 0.0534, 0.7168], ["O", 0.625, 0.272, 0.9606], ["Sr", 0.1018, 0.2622, 0.7411], ["N", 0.1714, 0.4443, 0.6998], ["O", 0.6411, 0.6159, 0.6605], ["N", 0.1156, 0.8057, 0.9595], ["N", 0.9213, 0.3646, 0.8214], ["O", 0.1721, 0.4544, 0.8001], ["N", 0.1766, 0.5785, 0.968], ["O", 0.2744, 0.5303, 0.7497], ["O", 0.4939, 0.0376, 0.6191], ["O", 0.4705, 0.6081, 0.7136], ["O", 0.2193, 0.3994, 0.6221], ["Si", 0.3725, 0.4907, 0.6384], ["O", 0.6543, 0.6815, 0.7558], ["Si", 0.4974, 0.2813, 0.9412], ["Sr", 0.0473, 0.3213, 0.8584], ["O", 0.2869, 0.751, 0.9219], ["Si", 0.6744, 0.5488, 0.8364], ["Si", 0.3084, 0.5782, 0.7166], ["O", 0.9863, 0.8241, 0.9113], ["Si", 0.512, 0.8555, 0.786], ["N", 0.627, 0.2272, 0.8284], ["Si", 0.5752, 0.1189, 0.9381], ["Si", 0.6416, 0.9583, 0.7257], ["Si", 0.0081, 0.4337, 0.7922], ["Si", 0.2618, 0.0765, 0.7807], ["O", 0.3, 0.7306, 0.6172], ["O", 0.2112, 0.5112, 0.8926], ["O", 0.1379, 0.6169, 0.6647], ["O", 0.7562, 0.0959, 0.7923], ["Si", 0.1555, 0.6858, 0.9452], ["O", 0.8734, 0.8291, 0.6693], ["O", 0.7571, 0.9515, 0.9134], ["Sr", 0.1721, 0.7625, 0.8195], ["N", 0.3414, 0.8703, 0.6634], ["O", 0.8711, 0.052, 0.6728], ["O", 0.4395, 0.5387, 0.7896], ["Sr", 0.2441, 0.959, 0.8909], ["Si", 0.6007, 0.1649, 0.6417], ["Si", 0.3071, 0.5593, 0.7826], ["O", 0.5486, 0.8772, 0.7532], ["O", 0.833, 0.7066, 0.6203], ["Si", 0.7616, 0.7539, 0.6436], ["O", 0.0444, 0.5894, 0.9197], ["N", 0.7168, 0.8639, 0.712], ["Si", 0.7974, 0.2002, 0.7637], ["O", 0.1626, 0.1033, 0.8031], ["O", 0.5198, 0.9959, 0.9606], ["O", 0.5945, 0.4422, 0.9276], ["O", 0.8857, 0.1504, 0.6224], ["O", 0.7725, 0.1083, 0.7349], ["Si", 0.6579, 0.5909, 0.9454], ["Sr", 0.8706, 0.9034, 0.8661], ["Si", 0.9799, 0.1474, 0.949], ["O", 0.3527, 0.7215, 0.7896], ["O", 0.5234, 0.5526, 0.9648], ["O", 0.9709, 0.1907, 0.9169], ["Si", 0.8641, 0.4386, 0.6446]]}, "definitions": "The barrier for holes is the channel's valence edge less the insulator's, and that for electrons is the insulator's conduction edge less the channel's. By our own rule, the glass's valence edge passes over one filled level for every 20 anions, which in oxides usually puts it 0.2 to 0.7 eV under the highest, and with nitrogen can put it further. Its conduction edge passes over up to as many empty levels that are spread over fewer than ten atoms.", "run_times": ["r²SCAN and HSE06 on the channel's crystal (4 atoms): 11 s on 16 vCPUs (Intel Xeon).", "melt, quench and vibrations of the glass with PET-MAD, 6 runs (116 atoms): 1,119 to 1,646 s each on 4 vCPUs (AMD EPYC, Intel Xeon).", "r²SCAN relaxation of the glass in the DFT code, 6 runs (116 atoms): 174 to 798 s each on 16 vCPUs (Intel Xeon).", "levels of the glass in the DFT code, once with HSE06 and twice with dielectric-dependent PBE0, 6 runs (116 atoms): 270 to 473 s each on 16 vCPUs (AMD EPYC, Intel Xeon).", "melt and quench of the insulator on the channel with PET-MAD, 10 runs (295 atoms): 557 to 1,597 s each on 16 vCPUs (AMD EPYC, Intel Xeon).", "r²SCAN relaxation of the stack in the DFT code, 10 runs (385 atoms): 408 to 1,336 s each on 16 vCPUs (Intel Xeon)."]}